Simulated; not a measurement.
{"material": "WP₂ on CdSe(000-1)", "family": "metallic compounds on III–V and II–VI semiconductors", "design": {"semiconductor": "CdSe", "face": "(000-1)", "contact": "WP2"}, "name": "WP₂ on CdSe(000-1)", "semiconductor": "CdSe", "semiconductor_face": "(000-1)", "contact": "WP2", "contact_structure": "relaxed from COD 1537273", "contact_space_group": "Cmc2_1", "spin": "none, so any magnetic order is left out", "terminating_element": null, "segregated_element": null, "method": "Periodic cells of alternating semiconductor and contact, each with two interfaces and its own orientation of the contact, which takes the strain. The learned potential PET-MAD chose each cell's endings and arrangement. Our DFT code then relaxed all but the semiconductor's middle in r²SCAN (PAW, 480 eV). A barrier joins r²SCAN's Fermi level to the bulk's HSE06 band edges through the electrostatic potential in that middle, with spin–orbit coupling in the valence edge. It is the named face's, and the interface energy is the mean of that face's and the opposite one's. The interface energy is against the bulk semiconductor and the strained contact, whose strain energy is the learned potential's, at the chemical potentials given, and against the pure element for any added atoms. A relaxation has settled once its forces are under 0.12 eV/Å and the next step promises under 0.03 eV, or once they are under 0.35 eV/Å and two steps have gained under 0.03 eV.", "check_against_measurements": {"summary": "This method failed its comparison with measurements on such contacts. Against 47 published barriers of cleanly laid contacts on III–V crystals, nearly all pure metals and two on an antimony-covered face, it was 0.30 eV off (root mean square), and 0.19 eV too low on average. The difference between two contacts on one crystal was 0.22 eV off, which is worse than the 0.17 eV of predicting none, though the difference between two semiconductors under one metal did beat that. These compounds, the ordered alloys and interface energies are unchecked. So these values are this method's, and aren't known to be a real contact's.", "properties": {}}, "notes": ["on this polar face the barrier is rough, as the potential's slope in the semiconductor's middle is followed in a straight line to the face", "every interface is clean and at 0 K; the search lets the outer 3 to 4 Å of each crystal mix, which for a reactive metal can take up most or all of the contact, as that may be only 11 Å thick", "the search is short and can miss the lowest arrangement, and the barriers have no image lowering or band bending", "the k-mesh is shifted to leave out the zone's centre, so states at a band's very edge aren't sampled; a negative barrier means that the Fermi level lies in the band, and its size is rough", "VASP supplied the band edges' small steps from the k-mesh to the true extrema, and the spin–orbit shift", "the search could add or remove outer atoms, so the element that meets the contact needn't be the one that usually ends this face", "the comparison with measurements above has no II–VI crystal; in a separate one, electron barriers on ZnS, ZnTe and CdTe were nearly 0.4 eV too low"], "caution": "Some of these results are doubtful; see the notes after them.", "electron_barrier_eV": 0.18, "hole_barrier_eV": 1.23, "hse06_band_gap_eV": 1.41, "interface_energy_J_per_m2": 1.44, "values_are": "means over the cells", "cells_without_a_result": 0, "barrier_standard_error_eV": 0.07, "barrier_standard_error_is": "from the 0.14 eV by which such a contact's cells usually scatter", "chemical_potentials_against_the_elements_eV": {"Cd": -0.76, "Se": -0.76, "W": -0.61, "P": -0.3}, "cells": [{"contact_face": "(110)", "contact_strains_percent": [-0.2, -1.0], "area_angstrom2": 114.5, "formula": "Cd56P76Se56W36", "electron_barrier_eV": 0.16, "hole_barrier_eV": 1.25, "interface_energy_J_per_m2": 1.44, "rough_electron_barrier_at_the_opposite_face_eV": 0.47, "k_mesh": [4, 4, 1], "largest_force_eV_per_angstrom": 0.117, "relaxation_settled": true, "thickest_mixed_layer_angstrom": 0.0, "contact_atoms": 112, "contact_atoms_over_3.6_angstrom_from_the_semiconductors": 92, "structure_from_the_learned_potential": {"lattice_angstrom": [[8.692, 7.528, 0.0], [-10.865, 3.764, 0.0], [-6.138, 0.001, 43.636]], "species": ["P", "P", "P", "P", "P", "P", "P", "P", "W", "W", "W", "W", "W", "W", "W", "W", "P", "P", "P", "P", "P", "P", "P", "P", "P", "P", "P", "P", "Cd", "Cd", "Cd", "Cd", "Cd", "Cd", "Cd", "Se", "Se", "Se", "Se", "Se", "Se", "Se", "Cd", "Cd", "Cd", "Cd", "Cd", "Cd", "Cd", "Se", "Se", "Se", "Se", "Se", "Se", "Se", "Cd", "Cd", "Cd", "Cd", "Cd", "Cd", "Cd", "Se", "Se", "Se", "Se", "Se", "Se", "Se", "Cd", "Cd", "Cd", "Cd", "Cd", "Cd", "Cd", "Se", "Se", "Se", "Se", "Se", "Se", "Se", "Cd", "Cd", "Cd", "Cd", "Cd", "Cd", "Cd", "Se", "Se", "Se", "Se", "Se", "Se", "Se", "Cd", "Cd", "Cd", "Cd", "Cd", "Cd", "Cd", "Se", "Se", "Se", "Se", "Se", "Se", "Se", "Cd", "Cd", "Cd", "Cd", "Cd", "Cd", "Cd", "Se", "Se", "Se", "Se", "Se", "Se", "Se", "Cd", "Cd", "Cd", "Cd", "Cd", "Cd", "Cd", "Se", "Se", "Se", "Se", "Se", "Se", "Se", "W", "W", "W", "W", "P", "P", "P", "P", "P", "P", "P", "P", "P", "P", "P", "P", "P", "P", "P", "P", "W", "W", "W", "W", "W", "W", "W", "W", "P", "P", "P", "P", "P", "P", "P", "P", "P", "P", "P", "P", "P", "P", "P", "P", "W", "W", "W", "W", "W", "W", "W", "W", "P", "P", "P", "P", "P", "P", "P", "P", "P", "P", "P", "P", "P", "P", "P", "P", "W", "W", "W", "W", "W", "W", "W", "W", "P", "P", "P", "P", "P", "P", "P", "P"], "cartesian_positions_angstrom": [[-1.056, 5.602, -18.174], [3.318, 9.31, -18.121], [-4.318, 9.333, -18.1], [-8.644, 5.582, -18.061], [-1.053, 3.491, -17.738], [-4.31, 7.22, -17.636], [-8.606, 3.455, -17.632], [3.298, 7.215, -17.599], [-2.237, 10.323, -17.083], [-3.324, 2.782, -17.064], [0.947, 6.523, -17.042], [-6.618, 6.518, -17.014], [1.026, 3.398, -16.593], [-2.129, 7.167, -16.582], [5.508, 7.077, -16.521], [-6.412, 3.358, -16.5], [0.072, 1.262, -15.926], [-2.679, 4.959, -15.785], [4.406, 4.956, -15.656], [1.21, 8.724, -15.645], [2.237, 5.152, -15.438], [-0.972, 8.955, -15.388], [-2.045, 1.404, -15.384], [-3.558, 9.29, -15.353], [-0.482, 5.221, -15.299], [-4.691, 1.963, -15.277], [-5.478, 5.215, -15.19], [-7.606, 5.137, -15.139], [2.146, 8.706, -13.125], [4.467, 5.002, -13.014], [-2.11, 8.908, -12.937], [-2.252, 1.338, -12.798], [-4.419, 5.067, -12.757], [0.001, 5.141, -12.732], [-8.604, 5.094, -12.676], [4.305, 7.494, -12.035], [0.005, 0.12, -12.005], [-4.26, 7.587, -11.972], [-2.21, 3.846, -11.954], [2.221, 3.87, -11.955], [-6.508, 3.637, -11.91], [0.002, 7.629, -11.894], [4.343, 7.506, -9.372], [-2.173, 11.314, -9.337], [-4.334, 7.542, -9.307], [-2.193, 3.766, -9.287], [2.19, 3.77, -9.296], [-6.518, 3.723, -9.263], [-0.001, 7.533, -9.249], [-8.69, 5.019, -8.42], [4.358, 5.023, -8.414], [-4.361, 5.034, -8.413], [-2.177, 8.813, -8.411], [-2.192, 1.247, -8.434], [-0.004, 5.007, -8.414], [2.197, 8.75, -8.393], [-8.692, 5.018, -5.757], [4.346, 5.018, -5.757], [-4.346, 5.018, -5.757], [-2.173, 8.782, -5.757], [-2.173, 1.255, -5.757], [0.0, 5.018, -5.757], [2.173, 8.782, -5.757], [-6.519, 3.764, -4.877], [-4.346, 7.528, -4.877], [-2.173, 3.764, -4.877], [0.0, 7.528, -4.877], [0.0, 0.0, -4.877], [2.173, 3.764, -4.877], [4.346, 7.528, -4.877], [-6.519, 3.764, -2.212], [-4.346, 7.528, -2.212], [-2.173, 3.764, -2.212], [0.0, 7.528, -2.212], [0.0, 0.0, -2.212], [2.173, 3.764, -2.212], [4.346, 7.528, -2.212], [-8.692, 5.018, -1.332], [4.346, 5.018, -1.332], [-4.346, 5.018, -1.332], [-2.173, 8.782, -1.332], [-2.173, 1.255, -1.332], [0.0, 5.018, -1.332], [2.173, 8.782, -1.332], [-8.692, 5.018, 1.332], [4.346, 5.018, 1.332], [-4.346, 5.018, 1.332], [-2.173, 8.782, 1.332], [-2.173, 1.255, 1.332], [0.0, 5.018, 1.332], [2.173, 8.782, 1.332], [-6.519, 3.764, 2.212], [-4.346, 7.528, 2.212], [-2.173, 3.764, 2.212], [0.0, 7.528, 2.212], [0.0, 0.0, 2.212], [2.173, 3.764, 2.212], [4.346, 7.528, 2.212], [-6.519, 3.764, 4.877], [-4.346, 7.528, 4.877], [-2.173, 3.764, 4.877], [0.0, 7.528, 4.877], [0.0, 0.0, 4.877], [2.173, 3.764, 4.877], [4.346, 7.528, 4.877], [-8.692, 5.018, 5.757], [4.346, 5.018, 5.757], [-4.346, 5.018, 5.757], [-2.173, 8.782, 5.757], [-2.173, 1.255, 5.757], [0.0, 5.018, 5.757], [2.173, 8.782, 5.757], [-8.652, 5.01, 8.398], [4.343, 5.112, 8.423], [-4.41, 5.014, 8.412], [-2.173, 8.738, 8.382], [-2.207, 1.235, 8.391], [-0.006, 4.974, 8.386], [2.232, 8.842, 8.426], [0.036, 7.51, 9.166], [-2.173, 11.272, 9.168], [-2.208, 3.753, 9.25], [-4.365, 7.536, 9.265], [2.186, 3.764, 9.267], [4.366, 7.583, 9.464], [-6.545, 3.788, 9.463], [-2.18, 11.048, 11.752], [-0.166, 7.336, 11.755], [-2.044, 3.655, 11.853], [1.871, 3.7, 11.871], [-4.122, 7.556, 11.882], [-6.741, 3.8, 12.164], [4.572, 7.643, 12.169], [4.326, 4.978, 12.576], [2.096, 8.695, 12.698], [-4.33, 5.002, 12.747], [-2.06, 8.713, 12.924], [-0.104, 5.009, 12.952], [-8.99, 5.031, 12.941], [-1.864, 1.262, 13.025], [0.053, 1.096, 15.006], [-3.278, 4.857, 15.038], [4.38, 4.839, 15.056], [1.196, 8.607, 15.06], [0.132, 6.61, 15.594], [-7.5, 6.607, 15.608], [-3.122, 10.375, 15.64], [-4.226, 2.832, 15.65], [-2.07, 6.803, 15.876], [1.178, 3.054, 15.894], [5.551, 6.807, 15.897], [-6.403, 3.066, 15.909], [-4.727, 7.775, 16.343], [-1.486, 4.014, 16.346], [-9.081, 4.008, 16.346], [2.888, 7.767, 16.369], [-1.488, 1.872, 16.656], [-0.396, 9.398, 16.68], [-4.754, 5.634, 16.684], [2.856, 5.629, 16.688], [0.532, 4.908, 17.357], [-2.708, 8.666, 17.361], [-7.069, 4.908, 17.37], [4.898, 8.667, 17.374], [0.675, 1.741, 17.978], [-2.576, 5.509, 17.986], [1.766, 9.274, 17.994], [5.031, 5.508, 17.994], [-6.847, 7.079, 18.583], [-2.492, 10.836, 18.577], [0.764, 7.076, 18.583], [-3.582, 3.314, 18.586], [-5.678, 3.602, 18.991], [-1.327, 7.362, 18.988], [1.921, 3.599, 18.984], [6.283, 7.362, 18.99], [-8.454, 4.495, 19.415], [-4.096, 8.255, 19.416], [-0.842, 4.491, 19.413], [3.505, 8.255, 19.422], [0.232, 9.905, 19.814], [-4.113, 6.138, 19.81], [-0.857, 2.372, 19.806], [3.491, 6.138, 19.813], [-2.079, 9.233, 20.438], [-6.429, 5.473, 20.436], [-3.165, 1.702, 20.436], [1.174, 5.469, 20.441], [5.656, 6.052, 21.018], [1.299, 2.29, 21.018], [-6.299, 2.286, 21.018], [-1.952, 6.05, 21.019], [-6.212, 7.631, 21.648], [-10.557, 3.859, 21.661], [1.396, 7.622, 21.655], [-2.943, 3.852, 21.663], [-5.046, 4.147, 22.047], [-0.705, 7.907, 22.066], [2.55, 4.152, 22.05], [6.902, 7.913, 22.069], [-7.812, 5.06, 22.466], [-3.456, 8.817, 22.472], [-0.208, 5.057, 22.485], [4.156, 8.812, 22.478], [-7.811, 2.937, 22.877], [-3.462, 6.698, 22.884], [-0.222, 2.936, 22.886], [4.147, 6.69, 22.886], [-1.434, 9.785, 23.522], [-5.777, 6.034, 23.497], [-2.523, 2.256, 23.542], [1.821, 6.028, 23.522], [6.311, 6.604, 24.096], [1.939, 2.86, 24.078], [-5.643, 2.838, 24.063], [-1.318, 6.604, 24.103], [-5.542, 8.178, 24.747], [-9.91, 4.424, 24.747], [2.043, 8.186, 24.71], [-2.309, 4.409, 24.782], [-4.412, 4.72, 25.109], [-0.048, 8.46, 25.142], [3.226, 4.724, 25.095], [-1.127, 0.946, 25.155]]}, "structure_relaxed_in_r2scan": {"lattice_angstrom": [[8.692, 7.528, 0.0], [-10.865, 3.764, 0.0], [-6.115, 0.02, 43.705]], "species": ["P", "P", "P", "P", "P", "P", "P", "P", "W", "W", "W", "W", "W", "W", "W", "W", "P", "P", "P", "P", "P", "P", "P", "P", "P", "P", "P", "P", "Cd", "Cd", "Cd", "Cd", "Cd", "Cd", "Cd", "Se", "Se", "Se", "Se", "Se", "Se", "Se", "Cd", "Cd", "Cd", "Cd", "Cd", "Cd", "Cd", "Se", "Se", "Se", "Se", "Se", "Se", "Se", "Cd", "Cd", "Cd", "Cd", "Cd", "Cd", "Cd", "Se", "Se", "Se", "Se", "Se", "Se", "Se", "Cd", "Cd", "Cd", "Cd", "Cd", "Cd", "Cd", "Se", "Se", "Se", "Se", "Se", "Se", "Se", "Cd", "Cd", "Cd", "Cd", "Cd", "Cd", "Cd", "Se", "Se", "Se", "Se", "Se", "Se", "Se", "Cd", "Cd", "Cd", "Cd", "Cd", "Cd", "Cd", "Se", "Se", "Se", "Se", "Se", "Se", "Se", "Cd", "Cd", "Cd", "Cd", "Cd", "Cd", "Cd", "Se", "Se", "Se", "Se", "Se", "Se", "Se", "Cd", "Cd", "Cd", "Cd", "Cd", "Cd", "Cd", "Se", "Se", "Se", "Se", "Se", "Se", "Se", "W", "W", "W", "W", "P", "P", "P", "P", "P", "P", "P", "P", "P", "P", "P", "P", "P", "P", "P", "P", "W", "W", "W", "W", "W", "W", "W", "W", "P", "P", "P", "P", "P", "P", "P", "P", "P", "P", "P", "P", "P", "P", "P", "P", "W", "W", "W", "W", "W", "W", "W", "W", "P", "P", "P", "P", "P", "P", "P", "P", "P", "P", "P", "P", "P", "P", "P", "P", "W", "W", "W", "W", "W", "W", "W", "W", "P", "P", "P", "P", "P", "P", "P", "P"], "cartesian_positions_angstrom": [[-1.044, 5.632, -18.188], [3.34, 9.367, -18.13], [-4.283, 9.379, -18.11], [-8.652, 5.624, -18.07], [-1.039, 3.509, -17.775], [-4.298, 7.246, -17.666], [-8.596, 3.483, -17.655], [3.321, 7.26, -17.603], [-2.21, 10.332, -17.1], [-3.312, 2.786, -17.085], [0.956, 6.532, -17.059], [-6.623, 6.533, -17.032], [1.054, 3.46, -16.61], [-2.101, 7.167, -16.57], [5.541, 7.077, -16.53], [-6.396, 3.426, -16.528], [0.107, 1.306, -15.956], [-2.676, 4.964, -15.858], [4.443, 5.018, -15.65], [1.284, 8.799, -15.61], [2.278, 5.21, -15.468], [-0.951, 8.984, -15.391], [-2.0, 1.398, -15.42], [-3.479, 9.179, -15.389], [-0.451, 5.231, -15.304], [-4.75, 2.078, -15.257], [-5.449, 5.277, -15.188], [-7.582, 5.145, -15.135], [2.122, 8.668, -13.082], [4.438, 4.99, -12.977], [-2.117, 8.882, -12.903], [-2.274, 1.278, -12.832], [-4.472, 5.032, -12.707], [-0.048, 5.107, -12.749], [-8.588, 5.072, -12.695], [4.292, 7.471, -11.999], [0.006, 0.107, -12.011], [-4.282, 7.565, -11.957], [-2.246, 3.791, -11.965], [2.19, 3.848, -11.965], [-6.536, 3.594, -11.866], [-0.022, 7.586, -11.865], [4.342, 7.499, -9.344], [-2.17, 11.31, -9.341], [-4.343, 7.54, -9.296], [-2.207, 3.748, -9.297], [2.18, 3.776, -9.308], [-6.53, 3.722, -9.227], [-0.01, 7.525, -9.225], [-8.699, 5.027, -8.418], [4.349, 5.012, -8.41], [-4.36, 5.028, -8.413], [-2.183, 8.812, -8.412], [-2.186, 1.237, -8.433], [-0.019, 4.993, -8.417], [2.191, 8.741, -8.388], [-8.692, 5.018, -5.757], [4.346, 5.018, -5.757], [-4.346, 5.018, -5.757], [-2.173, 8.782, -5.757], [-2.173, 1.255, -5.757], [0.0, 5.018, -5.757], [2.173, 8.782, -5.757], [-6.519, 3.764, -4.877], [-4.346, 7.528, -4.877], [-2.173, 3.764, -4.877], [0.0, 7.528, -4.877], [0.0, 0.0, -4.877], [2.173, 3.764, -4.877], [4.346, 7.528, -4.877], [-6.519, 3.764, -2.212], [-4.346, 7.528, -2.212], [-2.173, 3.764, -2.212], [0.0, 7.528, -2.212], [0.0, 0.0, -2.212], [2.173, 3.764, -2.212], [4.346, 7.528, -2.212], [-8.692, 5.018, -1.332], [4.346, 5.018, -1.332], [-4.346, 5.018, -1.332], [-2.173, 8.782, -1.332], [-2.173, 1.255, -1.332], [0.0, 5.018, -1.332], [2.173, 8.782, -1.332], [-8.692, 5.018, 1.332], [4.346, 5.018, 1.332], [-4.346, 5.018, 1.332], [-2.173, 8.782, 1.332], [-2.173, 1.255, 1.332], [0.0, 5.018, 1.332], [2.173, 8.782, 1.332], [-6.519, 3.764, 2.212], [-4.346, 7.528, 2.212], [-2.173, 3.764, 2.212], [0.0, 7.528, 2.212], [0.0, 0.0, 2.212], [2.173, 3.764, 2.212], [4.346, 7.528, 2.212], [-6.519, 3.764, 4.877], [-4.346, 7.528, 4.877], [-2.173, 3.764, 4.877], [0.0, 7.528, 4.877], [0.0, 0.0, 4.877], [2.173, 3.764, 4.877], [4.346, 7.528, 4.877], [-8.692, 5.018, 5.757], [4.346, 5.018, 5.757], [-4.346, 5.018, 5.757], [-2.173, 8.782, 5.757], [-2.173, 1.255, 5.757], [0.0, 5.018, 5.757], [2.173, 8.782, 5.757], [-8.643, 4.987, 8.407], [4.342, 5.095, 8.433], [-4.421, 5.002, 8.423], [-2.177, 8.706, 8.388], [-2.223, 1.225, 8.398], [-0.001, 4.947, 8.398], [2.232, 8.825, 8.438], [0.038, 7.487, 9.15], [-2.18, 11.251, 9.121], [-2.214, 3.741, 9.237], [-4.37, 7.521, 9.272], [2.192, 3.737, 9.26], [4.361, 7.562, 9.462], [-6.54, 3.763, 9.466], [-2.176, 10.985, 11.706], [-0.15, 7.266, 11.752], [-2.033, 3.614, 11.859], [1.929, 3.62, 11.891], [-4.131, 7.523, 11.917], [-6.711, 3.738, 12.202], [4.57, 7.581, 12.202], [4.324, 4.936, 12.579], [2.089, 8.633, 12.698], [-4.313, 4.973, 12.752], [-2.036, 8.671, 12.903], [-0.06, 4.939, 12.913], [-8.992, 4.937, 12.925], [-1.84, 1.212, 13.002], [0.044, 1.084, 15.027], [-3.289, 4.848, 15.061], [4.387, 4.83, 15.065], [1.198, 8.596, 15.069], [0.137, 6.622, 15.608], [-7.48, 6.608, 15.604], [-3.126, 10.385, 15.65], [-4.216, 2.84, 15.654], [-2.078, 6.782, 15.866], [1.179, 3.03, 15.892], [5.527, 6.792, 15.879], [-6.423, 3.045, 15.901], [-4.761, 7.752, 16.365], [-1.523, 4.002, 16.348], [-9.115, 3.987, 16.355], [2.855, 7.739, 16.385], [-1.5, 1.855, 16.678], [-0.402, 9.369, 16.682], [-4.764, 5.613, 16.725], [2.852, 5.597, 16.708], [0.522, 4.904, 17.395], [-2.724, 8.671, 17.396], [-7.086, 4.906, 17.401], [4.879, 8.672, 17.407], [0.691, 1.745, 18.004], [-2.562, 5.512, 18.018], [1.782, 9.278, 18.015], [5.046, 5.513, 18.018], [-6.845, 7.093, 18.617], [-2.496, 10.857, 18.612], [0.765, 7.089, 18.612], [-3.586, 3.333, 18.623], [-5.681, 3.622, 19.002], [-1.328, 7.385, 18.995], [1.923, 3.617, 18.996], [6.279, 7.385, 19.001], [-8.457, 4.517, 19.443], [-4.1, 8.276, 19.438], [-0.847, 4.511, 19.439], [3.5, 8.277, 19.444], [0.233, 9.932, 19.832], [-4.113, 6.167, 19.838], [-0.856, 2.4, 19.83], [3.492, 6.167, 19.836], [-2.076, 9.241, 20.478], [-6.427, 5.482, 20.475], [-3.163, 1.713, 20.478], [1.177, 5.48, 20.478], [5.678, 6.072, 21.048], [1.317, 2.311, 21.05], [-6.278, 2.308, 21.048], [-1.93, 6.071, 21.051], [-6.205, 7.659, 21.682], [-10.554, 3.889, 21.697], [1.4, 7.652, 21.686], [-2.937, 3.885, 21.697], [-5.034, 4.184, 22.072], [-0.694, 7.937, 22.1], [2.564, 4.182, 22.08], [6.91, 7.944, 22.097], [-7.799, 5.096, 22.51], [-3.443, 8.851, 22.515], [-0.19, 5.096, 22.527], [4.164, 8.842, 22.507], [-7.801, 2.98, 22.908], [-3.45, 6.736, 22.925], [-0.212, 2.982, 22.921], [4.158, 6.729, 22.921], [-1.42, 9.805, 23.564], [-5.76, 6.056, 23.536], [-2.516, 2.28, 23.58], [1.841, 6.053, 23.554], [6.338, 6.636, 24.125], [1.963, 2.88, 24.109], [-5.614, 2.867, 24.087], [-1.292, 6.634, 24.142], [-5.522, 8.21, 24.785], [-9.897, 4.454, 24.779], [2.074, 8.219, 24.732], [-2.287, 4.446, 24.819], [-4.388, 4.766, 25.161], [-0.018, 8.486, 25.187], [3.243, 4.76, 25.14], [-1.114, 1.001, 25.191]]}}, {"contact_face": "(110)", "contact_strains_percent": [-0.2, -1.0], "area_angstrom2": 114.5, "formula": "Cd56P64Se56W28", "electron_barrier_eV": 0.27, "hole_barrier_eV": 1.15, "interface_energy_J_per_m2": 1.49, "rough_electron_barrier_at_the_opposite_face_eV": 0.18, "k_mesh": [4, 4, 1], "largest_force_eV_per_angstrom": 0.286, "relaxation_settled": true, "thickest_mixed_layer_angstrom": 0.0, "contact_atoms": 92, "contact_atoms_over_3.6_angstrom_from_the_semiconductors": 69, "structure_from_the_learned_potential": {"lattice_angstrom": [[-10.865, -3.764, 0.0], [-2.173, -11.292, 0.0], [1.598, -2.653, 40.766]], "species": ["P", "P", "P", "P", "W", "W", "W", "W", "W", "W", "W", "W", "P", "P", "P", "P", "P", "P", "P", "P", "P", "P", "P", "P", "P", "P", "P", "P", "Cd", "Cd", "Cd", "Cd", "Cd", "Cd", "Cd", "Se", "Se", "Se", "Se", "Se", "Se", "Se", "Cd", "Cd", "Cd", "Cd", "Cd", "Cd", "Cd", "Se", "Se", "Se", "Se", "Se", "Se", "Se", "Cd", "Cd", "Cd", "Cd", "Cd", "Cd", "Cd", "Se", "Se", "Se", "Se", "Se", "Se", "Se", "Cd", "Cd", "Cd", "Cd", "Cd", "Cd", "Cd", "Se", "Se", "Se", "Se", "Se", "Se", "Se", "Cd", "Cd", "Cd", "Cd", "Cd", "Cd", "Cd", "Se", "Se", "Se", "Se", "Se", "Se", "Se", "Cd", "Cd", "Cd", "Cd", "Cd", "Cd", "Cd", "Se", "Se", "Se", "Se", "Se", "Se", "Se", "Cd", "Cd", "Cd", "Cd", "Cd", "Cd", "Cd", "Se", "Se", "Se", "Se", "Se", "Se", "Se", "Cd", "Cd", "Cd", "Cd", "Cd", "Cd", "Cd", "Se", "Se", "Se", "Se", "Se", "Se", "Se", "W", "W", "W", "W", "P", "P", "P", "P", "P", "P", "P", "P", "P", "P", "P", "P", "P", "P", "P", "P", "W", "W", "W", "W", "W", "W", "W", "W", "P", "P", "P", "P", "P", "P", "P", "P", "P", "P", "P", "P", "P", "P", "P", "P", "W", "W", "W", "W", "W", "W", "W", "W", "P", "P", "P", "P", "P", "P", "P", "P", "P", "P", "P", "P"], "cartesian_positions_angstrom": [[-9.347, -10.44, -18.235], [-3.899, -8.564, -18.19], [-10.994, -5.688, -18.153], [-5.572, -3.816, -18.153], [-8.573, -5.902, -17.615], [-6.976, -10.645, -17.609], [-3.16, -4.018, -17.578], [-12.4, -12.532, -17.472], [-7.636, -3.005, -17.041], [-2.21, -1.123, -17.037], [-11.206, -9.569, -16.975], [-5.779, -7.715, -16.961], [-9.452, -7.892, -16.44], [-4.025, -6.01, -16.373], [-8.348, -12.373, -16.387], [-2.969, -10.492, -16.304], [-7.608, -8.961, -15.81], [-1.758, -3.115, -15.793], [-7.211, -4.974, -15.798], [-2.142, -7.004, -15.719], [-9.255, -4.524, -15.616], [-3.812, -2.56, -15.606], [-5.75, -11.07, -15.502], [-9.864, -11.118, -15.4], [-11.052, -12.97, -15.382], [-4.496, -9.279, -15.292], [-5.67, -6.246, -14.946], [-11.0, -8.051, -14.902], [-8.526, -10.052, -13.33], [-2.025, -6.498, -13.08], [-4.25, -2.484, -12.949], [-11.022, -13.674, -12.84], [-4.362, -9.869, -12.708], [-10.802, -6.423, -12.556], [-6.353, -6.223, -12.363], [-6.539, -3.609, -12.079], [-6.509, -11.282, -12.027], [-0.05, -0.057, -12.024], [-2.207, -3.924, -12.019], [-8.54, -7.632, -11.969], [-10.715, -11.201, -11.917], [-4.133, -7.453, -11.703], [-6.52, -3.686, -9.376], [-6.557, -11.29, -9.356], [-2.199, -3.771, -9.342], [-13.046, -15.066, -9.328], [-10.88, -11.292, -9.292], [-8.676, -7.561, -9.276], [-4.32, -7.525, -9.058], [-2.135, -6.237, -8.373], [-10.872, -6.29, -8.46], [-10.885, -13.808, -8.437], [-8.694, -10.051, -8.403], [-6.539, -6.209, -8.442], [-4.346, -2.498, -8.442], [-4.365, -10.082, -8.418], [-2.173, -6.273, -5.757], [-10.865, -6.273, -5.757], [-10.865, -13.801, -5.757], [-8.692, -10.037, -5.757], [-6.519, -6.273, -5.757], [-4.346, -2.509, -5.757], [-4.346, -10.037, -5.757], [-10.865, -11.292, -4.877], [-8.692, -7.528, -4.877], [-6.519, -3.764, -4.877], [-6.519, -11.292, -4.877], [-4.346, -7.528, -4.877], [-2.173, -3.764, -4.877], [0.0, 0.0, -4.877], [-10.865, -11.292, -2.212], [-8.692, -7.528, -2.212], [-6.519, -3.764, -2.212], [-6.519, -11.292, -2.212], [-4.346, -7.528, -2.212], [-2.173, -3.764, -2.212], [0.0, 0.0, -2.212], [-2.173, -6.273, -1.332], [-10.865, -6.273, -1.332], [-10.865, -13.801, -1.332], [-8.692, -10.037, -1.332], [-6.519, -6.273, -1.332], [-4.346, -2.509, -1.332], [-4.346, -10.037, -1.332], [-2.173, -6.273, 1.332], [-10.865, -6.273, 1.332], [-10.865, -13.801, 1.332], [-8.692, -10.037, 1.332], [-6.519, -6.273, 1.332], [-4.346, -2.509, 1.332], [-4.346, -10.037, 1.332], [-10.865, -11.292, 2.212], [-8.692, -7.528, 2.212], [-6.519, -3.764, 2.212], [-6.519, -11.292, 2.212], [-4.346, -7.528, 2.212], [-2.173, -3.764, 2.212], [0.0, 0.0, 2.212], [-10.865, -11.292, 4.877], [-8.692, -7.528, 4.877], [-6.519, -3.764, 4.877], [-6.519, -11.292, 4.877], [-4.346, -7.528, 4.877], [-2.173, -3.764, 4.877], [0.0, 0.0, 4.877], [-2.173, -6.273, 5.757], [-10.865, -6.273, 5.757], [-10.865, -13.801, 5.757], [-8.692, -10.037, 5.757], [-6.519, -6.273, 5.757], [-4.346, -2.509, 5.757], [-4.346, -10.037, 5.757], [-2.128, -6.288, 8.433], [-10.894, -6.376, 8.37], [-10.792, -13.648, 8.425], [-8.717, -10.237, 8.438], [-6.554, -6.158, 8.395], [-4.366, -2.477, 8.428], [-4.415, -9.996, 8.391], [-10.832, -3.781, 8.886], [-8.683, -7.639, 9.035], [-4.407, -7.473, 9.225], [-2.202, -3.734, 9.318], [-6.534, -3.719, 9.443], [-6.428, -11.3, 9.478], [-10.932, -11.253, 9.589], [-10.468, -3.991, 11.391], [-8.779, -8.101, 11.574], [-4.605, -7.478, 11.843], [-2.166, -3.454, 11.938], [-5.878, -11.158, 12.135], [-6.548, -3.97, 12.135], [-11.183, -11.265, 12.479], [-8.586, -10.559, 12.546], [-3.541, -9.804, 12.524], [-10.579, -6.357, 12.571], [-6.967, -6.586, 12.75], [-2.62, -5.942, 12.742], [-10.983, -13.944, 12.882], [-4.479, -2.503, 13.042], [-1.957, -9.492, 14.683], [-8.976, -6.545, 14.699], [-7.403, -11.334, 14.724], [-3.551, -4.593, 14.765], [-11.119, -11.648, 15.279], [-5.698, -9.828, 15.279], [-1.829, -3.2, 15.389], [-7.305, -5.043, 15.42], [-5.35, -6.044, 15.584], [-10.744, -7.962, 15.599], [-9.205, -12.677, 15.623], [-3.738, -10.788, 15.646], [-3.232, -7.983, 15.978], [-10.28, -5.146, 16.047], [-8.652, -9.863, 16.04], [-4.873, -3.243, 16.155], [-7.836, -7.873, 16.323], [-2.425, -5.998, 16.345], [-11.672, -14.456, 16.391], [-6.218, -12.567, 16.417], [-5.426, -8.05, 17.021], [-10.864, -9.931, 17.051], [-1.613, -1.457, 17.092], [-7.083, -3.327, 17.117], [-2.749, -9.754, 17.69], [-8.195, -11.639, 17.703], [-9.791, -6.949, 17.689], [-4.368, -5.071, 17.701], [-6.436, -9.963, 18.277], [-11.884, -11.841, 18.288], [-8.065, -5.289, 18.302], [-2.622, -3.4, 18.29], [-6.224, -6.343, 18.675], [-11.65, -8.214, 18.686], [-10.052, -12.885, 18.72], [-4.601, -11.013, 18.704], [-3.992, -8.177, 19.114], [-9.422, -10.056, 19.124], [-5.615, -3.481, 19.141], [-11.035, -5.365, 19.123], [-3.185, -6.227, 19.528], [-8.614, -8.102, 19.514], [-6.997, -12.802, 19.515], [-12.427, -14.686, 19.514], [-11.65, -10.214, 20.172], [-6.216, -8.331, 20.159], [-2.418, -1.747, 20.126], [-7.862, -3.628, 20.14], [-8.969, -11.913, 20.732], [-3.52, -10.034, 20.735], [-10.601, -7.223, 20.732], [-5.177, -5.345, 20.727], [-7.2, -10.256, 21.349], [-1.758, -8.381, 21.381], [-8.882, -5.528, 21.396], [-3.451, -3.664, 21.344], [-7.059, -6.597, 21.722], [-1.626, -4.716, 21.725], [-10.799, -13.207, 21.805], [-5.363, -11.302, 21.762], [-4.707, -8.479, 22.211], [-10.155, -10.346, 22.213], [-6.425, -3.747, 22.154], [-0.965, -1.864, 22.138]]}, "structure_relaxed_in_r2scan": {"lattice_angstrom": [[-10.865, -3.764, 0.0], [-2.173, -11.292, 0.0], [1.525, -2.669, 40.89]], "species": ["P", "P", "P", "P", "W", "W", "W", "W", "W", "W", "W", "W", "P", "P", "P", "P", "P", "P", "P", "P", "P", "P", "P", "P", "P", "P", "P", "P", "Cd", "Cd", "Cd", "Cd", "Cd", "Cd", "Cd", "Se", "Se", "Se", "Se", "Se", "Se", "Se", "Cd", "Cd", "Cd", "Cd", "Cd", "Cd", "Cd", "Se", "Se", "Se", "Se", "Se", "Se", "Se", "Cd", "Cd", "Cd", "Cd", "Cd", "Cd", "Cd", "Se", "Se", "Se", "Se", "Se", "Se", "Se", "Cd", "Cd", "Cd", "Cd", "Cd", "Cd", "Cd", "Se", "Se", "Se", "Se", "Se", "Se", "Se", "Cd", "Cd", "Cd", "Cd", "Cd", "Cd", "Cd", "Se", "Se", "Se", "Se", "Se", "Se", "Se", "Cd", "Cd", "Cd", "Cd", "Cd", "Cd", "Cd", "Se", "Se", "Se", "Se", "Se", "Se", "Se", "Cd", "Cd", "Cd", "Cd", "Cd", "Cd", "Cd", "Se", "Se", "Se", "Se", "Se", "Se", "Se", "Cd", "Cd", "Cd", "Cd", "Cd", "Cd", "Cd", "Se", "Se", "Se", "Se", "Se", "Se", "Se", "W", "W", "W", "W", "P", "P", "P", "P", "P", "P", "P", "P", "P", "P", "P", "P", "P", "P", "P", "P", "W", "W", "W", "W", "W", "W", "W", "W", "P", "P", "P", "P", "P", "P", "P", "P", "P", "P", "P", "P", "P", "P", "P", "P", "W", "W", "W", "W", "W", "W", "W", "W", "P", "P", "P", "P", "P", "P", "P", "P", "P", "P", "P", "P"], "cartesian_positions_angstrom": [[-9.348, -10.404, -18.28], [-3.904, -8.53, -18.241], [-10.998, -5.659, -18.187], [-5.565, -3.793, -18.192], [-8.58, -5.86, -17.636], [-6.958, -10.613, -17.625], [-3.158, -3.989, -17.615], [-12.384, -12.503, -17.507], [-7.623, -2.964, -17.063], [-2.211, -1.084, -17.054], [-11.227, -9.54, -17.013], [-5.811, -7.693, -17.023], [-9.447, -7.892, -16.457], [-4.029, -6.021, -16.408], [-8.361, -12.318, -16.386], [-2.994, -10.446, -16.328], [-7.613, -8.974, -15.817], [-1.738, -3.072, -15.797], [-7.214, -4.913, -15.764], [-2.168, -7.012, -15.724], [-9.274, -4.526, -15.63], [-3.8, -2.612, -15.612], [-5.769, -11.075, -15.472], [-9.856, -11.102, -15.393], [-11.046, -12.954, -15.404], [-4.486, -9.271, -15.293], [-5.695, -6.248, -14.998], [-11.022, -8.063, -14.925], [-8.562, -10.082, -13.291], [-2.027, -6.491, -13.098], [-4.262, -2.454, -12.944], [-11.032, -13.716, -12.896], [-4.362, -9.892, -12.724], [-10.827, -6.445, -12.488], [-6.358, -6.233, -12.409], [-6.546, -3.62, -12.079], [-6.52, -11.269, -11.986], [-0.061, -0.078, -12.006], [-2.238, -3.928, -12.005], [-8.549, -7.636, -11.973], [-10.741, -11.238, -11.914], [-4.143, -7.468, -11.724], [-6.521, -3.697, -9.386], [-6.555, -11.291, -9.331], [-2.207, -3.781, -9.334], [-13.046, -15.072, -9.32], [-10.883, -11.302, -9.295], [-8.67, -7.57, -9.288], [-4.319, -7.531, -9.088], [-2.134, -6.248, -8.371], [-10.87, -6.302, -8.458], [-10.882, -13.817, -8.43], [-8.7, -10.056, -8.398], [-6.534, -6.218, -8.438], [-4.351, -2.505, -8.432], [-4.359, -10.082, -8.408], [-2.173, -6.273, -5.757], [-10.865, -6.273, -5.757], [-10.865, -13.801, -5.757], [-8.692, -10.037, -5.757], [-6.519, -6.273, -5.757], [-4.346, -2.509, -5.757], [-4.346, -10.037, -5.757], [-10.865, -11.292, -4.877], [-8.692, -7.528, -4.877], [-6.519, -3.764, -4.877], [-6.519, -11.292, -4.877], [-4.346, -7.528, -4.877], [-2.173, -3.764, -4.877], [0.0, 0.0, -4.877], [-10.865, -11.292, -2.212], [-8.692, -7.528, -2.212], [-6.519, -3.764, -2.212], [-6.519, -11.292, -2.212], [-4.346, -7.528, -2.212], [-2.173, -3.764, -2.212], [0.0, 0.0, -2.212], [-2.173, -6.273, -1.332], [-10.865, -6.273, -1.332], [-10.865, -13.801, -1.332], [-8.692, -10.037, -1.332], [-6.519, -6.273, -1.332], [-4.346, -2.509, -1.332], [-4.346, -10.037, -1.332], [-2.173, -6.273, 1.332], [-10.865, -6.273, 1.332], [-10.865, -13.801, 1.332], [-8.692, -10.037, 1.332], [-6.519, -6.273, 1.332], [-4.346, -2.509, 1.332], [-4.346, -10.037, 1.332], [-10.865, -11.292, 2.212], [-8.692, -7.528, 2.212], [-6.519, -3.764, 2.212], [-6.519, -11.292, 2.212], [-4.346, -7.528, 2.212], [-2.173, -3.764, 2.212], [0.0, 0.0, 2.212], [-10.865, -11.292, 4.877], [-8.692, -7.528, 4.877], [-6.519, -3.764, 4.877], [-6.519, -11.292, 4.877], [-4.346, -7.528, 4.877], [-2.173, -3.764, 4.877], [0.0, 0.0, 4.877], [-2.173, -6.273, 5.757], [-10.865, -6.273, 5.757], [-10.865, -13.801, 5.757], [-8.692, -10.037, 5.757], [-6.519, -6.273, 5.757], [-4.346, -2.509, 5.757], [-4.346, -10.037, 5.757], [-2.067, -6.313, 8.432], [-10.832, -6.39, 8.372], [-10.772, -13.667, 8.424], [-8.677, -10.264, 8.439], [-6.493, -6.199, 8.401], [-4.323, -2.509, 8.438], [-4.376, -10.032, 8.402], [-10.793, -3.804, 8.904], [-8.626, -7.667, 9.017], [-4.334, -7.507, 9.2], [-2.141, -3.765, 9.271], [-6.512, -3.744, 9.388], [-6.403, -11.335, 9.462], [-10.874, -11.278, 9.574], [-10.399, -3.981, 11.425], [-8.624, -8.04, 11.579], [-4.474, -7.523, 11.835], [-2.064, -3.5, 11.909], [-5.878, -11.266, 12.157], [-6.544, -4.009, 12.084], [-11.14, -11.268, 12.517], [-8.525, -10.513, 12.582], [-3.565, -9.925, 12.556], [-10.48, -6.368, 12.577], [-6.79, -6.614, 12.782], [-2.546, -5.951, 12.781], [-10.943, -13.923, 12.937], [-4.4, -2.629, 12.953], [-1.971, -9.469, 14.756], [-9.008, -6.485, 14.801], [-7.479, -11.21, 14.802], [-3.558, -4.584, 14.82], [-11.155, -11.637, 15.353], [-5.757, -9.783, 15.346], [-1.868, -3.165, 15.427], [-7.341, -5.003, 15.437], [-5.348, -5.998, 15.623], [-10.767, -7.912, 15.653], [-9.205, -12.626, 15.678], [-3.772, -10.72, 15.704], [-3.227, -7.961, 16.046], [-10.292, -5.091, 16.117], [-8.656, -9.767, 16.14], [-4.862, -3.202, 16.168], [-7.843, -7.777, 16.438], [-2.435, -5.963, 16.414], [-11.671, -14.399, 16.47], [-6.247, -12.499, 16.436], [-5.438, -8.007, 17.125], [-10.892, -9.902, 17.151], [-1.652, -1.423, 17.166], [-7.088, -3.299, 17.191], [-2.802, -9.724, 17.761], [-8.24, -11.59, 17.779], [-9.851, -6.899, 17.771], [-4.423, -5.025, 17.765], [-6.473, -9.943, 18.363], [-11.914, -11.831, 18.369], [-8.101, -5.256, 18.39], [-2.673, -3.379, 18.369], [-6.263, -6.313, 18.738], [-11.699, -8.187, 18.744], [-10.083, -12.877, 18.772], [-4.643, -10.997, 18.757], [-4.028, -8.159, 19.192], [-9.459, -10.03, 19.201], [-5.646, -3.461, 19.211], [-11.084, -5.34, 19.198], [-3.226, -6.206, 19.588], [-8.656, -8.075, 19.588], [-7.038, -12.785, 19.581], [-12.467, -14.673, 19.592], [-11.687, -10.183, 20.246], [-6.255, -8.3, 20.24], [-2.464, -1.712, 20.223], [-7.898, -3.594, 20.24], [-9.04, -11.888, 20.808], [-3.591, -10.008, 20.805], [-10.674, -7.188, 20.812], [-5.241, -5.307, 20.807], [-7.264, -10.24, 21.435], [-1.818, -8.364, 21.456], [-8.924, -5.526, 21.48], [-3.488, -3.661, 21.428], [-7.105, -6.6, 21.805], [-1.674, -4.721, 21.81], [-10.86, -13.189, 21.898], [-5.43, -11.294, 21.836], [-4.797, -8.474, 22.32], [-10.241, -10.34, 22.314], [-6.477, -3.736, 22.264], [-1.034, -1.85, 22.255]]}}, {"contact_face": "(111)", "contact_strains_percent": [-0.9, -2.9], "area_angstrom2": 65.4, "formula": "Cd32P41Se32W20", "electron_barrier_eV": 0.04, "hole_barrier_eV": 1.37, "interface_energy_J_per_m2": 1.5, "rough_electron_barrier_at_the_opposite_face_eV": -0.51, "depth_of_the_deepest_atom_whose_bonding_differs_from_the_bulks_angstrom": 4.1, "k_mesh": [4, 4, 1], "largest_force_eV_per_angstrom": 0.095, "relaxation_settled": true, "thickest_mixed_layer_angstrom": 0.0, "contact_atoms": 61, "contact_atoms_over_3.6_angstrom_from_the_semiconductors": 40, "structure_from_the_learned_potential": {"lattice_angstrom": [[6.519, 3.764, 0.0], [-4.346, 7.528, 0.0], [-0.351, 4.086, 42.023]], "species": ["P", "P", "W", "W", "P", "P", "W", "W", "P", "P", "P", "P", "P", "Cd", "Se", "Cd", "Cd", "Cd", "Se", "Se", "Se", "Cd", "Cd", "Cd", "Cd", "Se", "Se", "Se", "Se", "Cd", "Cd", "Cd", "Cd", "Se", "Se", "Se", "Se", "Cd", "Cd", "Cd", "Cd", "Se", "Se", "Se", "Se", "Cd", "Cd", "Cd", "Cd", "Se", "Se", "Se", "Se", "Cd", "Cd", "Cd", "Cd", "Se", "Se", "Se", "Se", "Cd", "Cd", "Cd", "Cd", "Se", "Se", "Se", "Se", "Cd", "Cd", "Cd", "Cd", "Se", "Se", "Se", "Se", "P", "P", "W", "W", "P", "P", "P", "P", "W", "W", "P", "P", "P", "P", "W", "W", "P", "P", "W", "W", "P", "P", "P", "P", "P", "P", "W", "W", "P", "P", "W", "W", "P", "P", "P", "P", "P", "P", "W", "W", "P", "P", "W", "W", "P", "P", "P", "P"], "cartesian_positions_angstrom": [[1.178, 7.186, -17.078], [0.128, 1.51, -16.938], [-1.886, 8.43, -16.788], [3.518, 6.502, -16.741], [4.123, 4.218, -16.105], [-1.307, 6.173, -16.019], [0.81, 5.015, -16.02], [1.881, 10.614, -15.992], [0.362, 8.819, -15.922], [-0.732, 3.16, -15.83], [2.304, 3.072, -15.696], [3.439, 8.728, -15.654], [2.367, 6.116, -14.545], [-2.03, 8.894, -13.557], [2.147, 11.278, -13.392], [2.226, 8.485, -13.168], [0.163, 4.962, -13.075], [4.201, 5.118, -12.897], [-0.096, 7.562, -12.167], [-2.021, 3.857, -11.95], [2.209, 3.572, -11.938], [-0.042, 7.526, -9.547], [-2.08, 3.836, -9.335], [2.121, 3.738, -9.339], [-4.368, 7.505, -8.713], [2.144, 8.697, -8.457], [2.217, 1.243, -8.417], [4.292, 5.064, -8.439], [0.041, 5.097, -8.42], [2.173, 8.782, -5.757], [2.173, 1.255, -5.757], [4.346, 5.018, -5.757], [0.0, 5.018, -5.757], [4.346, 7.528, -4.877], [0.0, 7.528, -4.877], [0.0, 0.0, -4.877], [2.173, 3.764, -4.877], [4.346, 7.528, -2.212], [0.0, 7.528, -2.212], [0.0, 0.0, -2.212], [2.173, 3.764, -2.212], [2.173, 8.782, -1.332], [2.173, 1.255, -1.332], [4.346, 5.018, -1.332], [0.0, 5.018, -1.332], [2.173, 8.782, 1.332], [2.173, 1.255, 1.332], [4.346, 5.018, 1.332], [0.0, 5.018, 1.332], [4.346, 7.528, 2.212], [0.0, 7.528, 2.212], [0.0, 0.0, 2.212], [2.173, 3.764, 2.212], [4.346, 7.528, 4.877], [0.0, 7.528, 4.877], [0.0, 0.0, 4.877], [2.173, 3.764, 4.877], [2.173, 8.782, 5.757], [2.173, 1.255, 5.757], [4.346, 5.018, 5.757], [0.0, 5.018, 5.757], [2.247, 8.626, 8.408], [2.135, 1.395, 8.408], [4.35, 4.944, 8.393], [-0.002, 5.088, 8.404], [2.21, 11.18, 9.117], [-0.068, 7.623, 9.31], [-2.05, 3.66, 9.33], [2.143, 3.888, 9.412], [2.145, 10.696, 11.68], [-0.567, 8.025, 11.865], [-1.777, 3.385, 11.949], [1.88, 4.238, 12.095], [1.264, 1.577, 12.456], [2.364, 8.178, 12.501], [-0.299, 5.455, 12.949], [4.294, 3.677, 13.015], [-1.297, 2.468, 14.307], [-0.243, 8.136, 14.408], [2.003, 7.592, 14.935], [0.918, 1.881, 14.944], [-2.74, 7.148, 15.317], [2.649, 5.317, 15.325], [-2.177, 4.066, 15.51], [3.217, 2.213, 15.519], [4.733, 4.198, 15.609], [-0.643, 6.046, 15.617], [1.962, 9.846, 15.807], [0.893, 4.154, 15.838], [-0.053, 1.428, 17.087], [1.041, 7.087, 17.088], [3.382, 6.446, 17.421], [-2.056, 8.311, 17.431], [3.943, 4.125, 17.952], [-1.478, 6.0, 17.965], [0.696, 4.942, 18.246], [1.773, 10.589, 18.24], [-0.865, 3.016, 18.26], [0.214, 8.66, 18.263], [3.277, 8.675, 18.491], [2.191, 3.021, 18.498], [-3.011, 7.832, 19.673], [2.426, 5.953, 19.67], [4.748, 5.314, 20.038], [-0.688, 7.196, 20.05], [0.986, 10.534, 20.612], [-0.101, 4.894, 20.622], [2.071, 3.812, 20.865], [3.16, 9.46, 20.865], [0.518, 1.877, 20.878], [1.603, 7.516, 20.887], [-1.857, 3.777, 21.147], [-0.77, 9.422, 21.15], [-1.633, 6.708, 22.322], [3.804, 4.826, 22.283], [6.132, 4.19, 22.665], [0.692, 6.075, 22.686], [2.367, 9.401, 23.238], [1.27, 3.766, 23.238], [3.441, 2.696, 23.498], [-1.974, 4.576, 23.506], [-2.442, 8.296, 23.526], [3.0, 6.402, 23.492], [-0.468, 2.64, 23.762], [0.61, 8.29, 23.748]]}, "structure_relaxed_in_r2scan": {"lattice_angstrom": [[6.519, 3.764, 0.0], [-4.346, 7.528, 0.0], [-0.314, 4.04, 42.067]], "species": ["P", "P", "W", "W", "P", "P", "W", "W", "P", "P", "P", "P", "P", "Cd", "Se", "Cd", "Cd", "Cd", "Se", "Se", "Se", "Cd", "Cd", "Cd", "Cd", "Se", "Se", "Se", "Se", "Cd", "Cd", "Cd", "Cd", "Se", "Se", "Se", "Se", "Cd", "Cd", "Cd", "Cd", "Se", "Se", "Se", "Se", "Cd", "Cd", "Cd", "Cd", "Se", "Se", "Se", "Se", "Cd", "Cd", "Cd", "Cd", "Se", "Se", "Se", "Se", "Cd", "Cd", "Cd", "Cd", "Se", "Se", "Se", "Se", "Cd", "Cd", "Cd", "Cd", "Se", "Se", "Se", "Se", "P", "P", "W", "W", "P", "P", "P", "P", "W", "W", "P", "P", "P", "P", "W", "W", "P", "P", "W", "W", "P", "P", "P", "P", "P", "P", "W", "W", "P", "P", "W", "W", "P", "P", "P", "P", "P", "P", "W", "W", "P", "P", "W", "W", "P", "P", "P", "P"], "cartesian_positions_angstrom": [[1.159, 7.156, -17.066], [0.087, 1.48, -16.999], [-1.94, 8.438, -16.802], [3.471, 6.504, -16.781], [4.118, 4.232, -16.074], [-1.329, 6.148, -16.018], [0.784, 4.991, -16.036], [1.826, 10.629, -16.006], [0.346, 8.837, -16.014], [-0.764, 3.191, -16.009], [2.308, 3.071, -15.754], [3.415, 8.757, -15.637], [2.446, 5.979, -14.564], [-2.039, 8.949, -13.513], [2.19, 11.279, -13.381], [2.368, 8.47, -13.174], [0.135, 5.027, -13.089], [4.258, 5.05, -12.851], [-0.022, 7.622, -12.193], [-1.95, 3.79, -11.907], [2.184, 3.616, -11.906], [-0.039, 7.529, -9.582], [-2.082, 3.824, -9.312], [2.086, 3.726, -9.322], [-4.378, 7.497, -8.724], [2.142, 8.694, -8.451], [2.213, 1.225, -8.418], [4.282, 5.046, -8.427], [0.032, 5.116, -8.404], [2.173, 8.782, -5.757], [2.173, 1.255, -5.757], [4.346, 5.018, -5.757], [0.0, 5.018, -5.757], [4.346, 7.528, -4.877], [0.0, 7.528, -4.877], [0.0, 0.0, -4.877], [2.173, 3.764, -4.877], [4.346, 7.528, -2.212], [0.0, 7.528, -2.212], [0.0, 0.0, -2.212], [2.173, 3.764, -2.212], [2.173, 8.782, -1.332], [2.173, 1.255, -1.332], [4.346, 5.018, -1.332], [0.0, 5.018, -1.332], [2.173, 8.782, 1.332], [2.173, 1.255, 1.332], [4.346, 5.018, 1.332], [0.0, 5.018, 1.332], [4.346, 7.528, 2.212], [0.0, 7.528, 2.212], [0.0, 0.0, 2.212], [2.173, 3.764, 2.212], [4.346, 7.528, 4.877], [0.0, 7.528, 4.877], [0.0, 0.0, 4.877], [2.173, 3.764, 4.877], [2.173, 8.782, 5.757], [2.173, 1.255, 5.757], [4.346, 5.018, 5.757], [0.0, 5.018, 5.757], [2.247, 8.636, 8.432], [2.149, 1.415, 8.423], [4.377, 4.946, 8.413], [0.001, 5.118, 8.428], [2.238, 11.192, 9.128], [-0.066, 7.646, 9.326], [-2.043, 3.672, 9.305], [2.155, 3.908, 9.401], [2.179, 10.674, 11.711], [-0.61, 8.169, 11.902], [-1.684, 3.356, 11.945], [1.916, 4.384, 12.111], [1.18, 1.669, 12.412], [2.41, 8.161, 12.461], [-0.303, 5.525, 12.921], [4.282, 3.647, 12.962], [-1.367, 2.48, 14.353], [-0.298, 8.15, 14.465], [1.951, 7.552, 14.894], [0.868, 1.864, 14.929], [-2.759, 7.137, 15.324], [2.632, 5.293, 15.314], [-2.218, 4.094, 15.532], [3.177, 2.236, 15.562], [4.731, 4.197, 15.635], [-0.651, 6.061, 15.656], [1.953, 9.815, 15.792], [0.869, 4.13, 15.831], [-0.058, 1.438, 17.092], [1.047, 7.081, 17.08], [3.374, 6.427, 17.426], [-2.066, 8.296, 17.435], [3.946, 4.117, 17.974], [-1.477, 5.993, 17.989], [0.692, 4.931, 18.263], [1.773, 10.58, 18.245], [-0.864, 3.008, 18.279], [0.221, 8.642, 18.261], [3.288, 8.656, 18.506], [2.203, 3.01, 18.515], [-3.014, 7.824, 19.67], [2.426, 5.935, 19.666], [4.742, 5.303, 20.057], [-0.695, 7.185, 20.06], [0.989, 10.529, 20.622], [-0.096, 4.882, 20.63], [2.067, 3.793, 20.882], [3.153, 9.446, 20.88], [0.529, 1.855, 20.889], [1.618, 7.491, 20.88], [-1.839, 3.766, 21.164], [-0.755, 9.413, 21.162], [-1.629, 6.695, 22.324], [3.803, 4.813, 22.3], [6.129, 4.166, 22.683], [0.696, 6.046, 22.677], [2.369, 9.375, 23.249], [1.276, 3.748, 23.255], [3.435, 2.695, 23.528], [-1.98, 4.562, 23.517], [-2.438, 8.278, 23.532], [2.995, 6.385, 23.509], [-0.463, 2.625, 23.779], [0.605, 8.278, 23.744]]}}, {"contact_face": "(021)", "contact_strains_percent": [5.3, -2.2], "area_angstrom2": 98.1, "formula": "Cd48P56Se47W24", "electron_barrier_eV": 0.26, "hole_barrier_eV": 1.16, "interface_energy_J_per_m2": 1.34, "rough_electron_barrier_at_the_opposite_face_eV": 0.56, "depth_of_the_deepest_atom_whose_bonding_differs_from_the_bulks_angstrom": 3.4, "k_mesh": [4, 2, 1], "largest_force_eV_per_angstrom": 0.116, "relaxation_settled": true, "thickest_mixed_layer_angstrom": 0.0, "contact_atoms": 80, "contact_atoms_over_3.6_angstrom_from_the_semiconductors": 59, "structure_from_the_learned_potential": {"lattice_angstrom": [[-4.346, 7.528, 0.0], [-8.692, -7.528, 0.0], [-3.121, 0.98, 41.001]], "species": ["P", "P", "P", "P", "W", "W", "W", "W", "W", "W", "W", "W", "P", "P", "P", "P", "P", "P", "P", "P", "P", "P", "P", "P", "Cd", "Cd", "Cd", "Cd", "Cd", "Cd", "Se", "Se", "Se", "Se", "Se", "Se", "Cd", "Cd", "Cd", "Cd", "Cd", "Cd", "Se", "Se", "Se", "Se", "Se", "Se", "Cd", "Cd", "Cd", "Cd", "Cd", "Cd", "Se", "Se", "Se", "Se", "Se", "Se", "Cd", "Cd", "Cd", "Cd", "Cd", "Cd", "Se", "Se", "Se", "Se", "Se", "Se", "Cd", "Cd", "Cd", "Cd", "Cd", "Cd", "Se", "Se", "Se", "Se", "Se", "Se", "Cd", "Cd", "Cd", "Cd", "Cd", "Cd", "Se", "Se", "Se", "Se", "Se", "Se", "Cd", "Cd", "Cd", "Cd", "Cd", "Cd", "Se", "Se", "Se", "Se", "Se", "Se", "Cd", "Cd", "Cd", "Se", "Cd", "Se", "Se", "Se", "Se", "Cd", "Cd", "P", "P", "P", "P", "P", "P", "P", "P", "P", "P", "P", "P", "W", "W", "W", "W", "W", "W", "W", "W", "P", "P", "P", "P", "P", "P", "P", "P", "P", "P", "P", "P", "P", "P", "P", "P", "W", "W", "W", "W", "W", "W", "W", "W", "P", "P", "P", "P", "P", "P", "P", "P", "P", "P", "P", "P"], "cartesian_positions_angstrom": [[-2.965, -0.615, -17.73], [-9.49, -0.614, -17.713], [-12.753, -0.626, -17.659], [-6.231, -0.646, -17.644], [-5.806, 4.986, -17.454], [-7.997, -2.548, -17.422], [-4.641, -2.526, -17.416], [-11.175, -2.509, -17.432], [-2.739, 1.895, -16.935], [-9.218, 1.879, -16.89], [-8.185, -5.721, -16.883], [-5.978, 1.778, -16.9], [-7.463, 3.525, -16.043], [-6.402, -3.946, -16.028], [-9.684, -3.985, -16.04], [-4.207, 3.667, -15.991], [-4.35, 0.852, -15.348], [-1.273, 0.805, -15.308], [-10.897, 0.873, -15.308], [-7.746, 0.776, -15.265], [-6.095, 6.156, -15.243], [-10.702, -1.316, -15.22], [-8.41, -1.402, -15.197], [-4.049, -1.355, -15.221], [-4.326, 4.972, -13.4], [-2.017, 1.276, -12.779], [-8.624, -2.457, -12.787], [-4.34, -2.323, -12.778], [-6.727, 1.321, -12.822], [-10.904, 1.24, -12.732], [-2.183, 3.814, -12.104], [-6.454, -3.741, -11.994], [-6.501, 3.839, -12.089], [-12.996, -0.167, -11.923], [-4.391, 0.219, -11.917], [-8.762, 0.004, -11.746], [-2.193, 3.756, -9.426], [-6.499, -3.727, -9.32], [-6.504, 3.778, -9.42], [-4.347, 7.477, -9.277], [-4.349, 0.028, -9.275], [-8.713, -0.0, -9.111], [-10.909, 1.293, -8.396], [-4.319, -2.498, -8.434], [-8.715, -2.553, -8.415], [-6.52, 1.3, -8.401], [-4.341, 4.972, -8.414], [-2.156, 1.272, -8.426], [-10.865, 1.255, -5.757], [-4.346, -2.509, -5.757], [-8.692, -2.509, -5.757], [-6.519, 1.255, -5.757], [-4.346, 5.018, -5.757], [-2.173, 1.255, -5.757], [-8.692, 0.0, -4.877], [-6.519, 3.764, -4.877], [-6.519, -3.764, -4.877], [-4.346, 0.0, -4.877], [-10.865, -3.764, -4.877], [0.0, 0.0, -4.877], [-8.692, 0.0, -2.212], [-6.519, 3.764, -2.212], [-6.519, -3.764, -2.212], [-4.346, 0.0, -2.212], [-10.865, -3.764, -2.212], [0.0, 0.0, -2.212], [-10.865, 1.255, -1.332], [-4.346, -2.509, -1.332], [-8.692, -2.509, -1.332], [-6.519, 1.255, -1.332], [-4.346, 5.018, -1.332], [-2.173, 1.255, -1.332], [-10.865, 1.255, 1.332], [-4.346, -2.509, 1.332], [-8.692, -2.509, 1.332], [-6.519, 1.255, 1.332], [-4.346, 5.018, 1.332], [-2.173, 1.255, 1.332], [-8.692, 0.0, 2.212], [-6.519, 3.764, 2.212], [-6.519, -3.764, 2.212], [-4.346, 0.0, 2.212], [-10.865, -3.764, 2.212], [0.0, 0.0, 2.212], [-8.692, 0.0, 4.877], [-6.519, 3.764, 4.877], [-6.519, -3.764, 4.877], [-4.346, 0.0, 4.877], [-10.865, -3.764, 4.877], [0.0, 0.0, 4.877], [-10.865, 1.255, 5.757], [-4.346, -2.509, 5.757], [-8.692, -2.509, 5.757], [-6.519, 1.255, 5.757], [-4.346, 5.018, 5.757], [-2.173, 1.255, 5.757], [-10.846, 0.952, 8.359], [-4.295, -2.574, 8.43], [-8.677, -2.444, 8.434], [-6.598, 1.165, 8.418], [-4.325, 5.233, 8.404], [-2.139, 1.269, 8.422], [-6.508, -3.938, 9.071], [-0.074, 0.084, 9.444], [-8.65, -0.032, 9.464], [-4.34, -0.039, 9.285], [-6.404, 3.757, 9.294], [-2.223, 3.848, 9.364], [-6.712, -4.993, 11.46], [-10.722, -3.036, 11.875], [-6.457, 3.93, 11.878], [-10.976, -0.096, 12.018], [-4.286, -0.182, 11.914], [-4.647, -2.842, 12.345], [-8.063, -2.77, 12.394], [-6.35, 1.279, 12.792], [-2.167, 1.14, 12.824], [-8.744, -0.073, 13.38], [-12.916, -0.271, 13.746], [-5.828, 4.433, 14.418], [-11.212, -3.172, 14.434], [-7.996, -3.26, 14.613], [-4.706, -3.236, 14.607], [-2.641, 2.194, 14.826], [-9.24, 2.108, 14.84], [-8.117, -5.439, 14.873], [-6.01, 2.271, 14.862], [-7.85, -0.52, 15.815], [-4.596, -0.557, 15.961], [-1.378, -0.521, 15.989], [-11.079, -0.519, 16.043], [-4.121, 5.19, 16.13], [-3.039, -2.357, 16.199], [-6.314, -2.356, 16.217], [-9.616, -2.381, 16.22], [-4.348, 1.837, 16.615], [-7.609, 1.916, 16.707], [-6.506, -5.615, 16.729], [-9.788, -5.627, 16.729], [-5.845, 3.638, 17.402], [-2.626, 3.664, 17.412], [-8.053, -3.856, 17.458], [-4.783, -3.861, 17.453], [-9.258, 0.806, 18.285], [-8.19, -6.704, 18.292], [-2.758, 0.812, 18.279], [-6.021, 0.815, 18.26], [-9.456, -1.338, 18.518], [-4.022, 6.202, 18.501], [-2.934, -1.336, 18.511], [-6.209, -1.326, 18.509], [-4.791, -3.83, 19.611], [-8.058, -3.842, 19.62], [-2.64, 3.686, 19.586], [-5.872, 3.685, 19.577], [-1.098, 1.8, 19.92], [-4.34, 1.79, 19.901], [-7.604, 1.799, 19.908], [-10.848, 1.793, 19.915], [-4.554, -1.436, 20.388], [-7.818, -1.445, 20.412], [-11.075, -1.44, 20.393], [-5.637, 6.083, 20.394], [-9.332, 0.317, 21.178], [-8.232, -7.187, 21.134], [-2.809, 0.322, 21.166], [-6.066, 0.334, 21.122], [-9.481, -2.525, 21.997], [-4.042, 4.993, 21.964], [-2.95, -2.528, 21.978], [-6.219, -2.538, 21.966], [-9.68, -4.676, 22.214], [-4.24, 2.839, 22.181], [-7.512, 2.844, 22.185], [-6.397, -4.693, 22.194]]}, "structure_relaxed_in_r2scan": {"lattice_angstrom": [[-4.346, 7.528, 0.0], [-8.692, -7.528, 0.0], [-3.138, 0.986, 41.012]], "species": ["P", "P", "P", "P", "W", "W", "W", "W", "W", "W", "W", "W", "P", "P", "P", "P", "P", "P", "P", "P", "P", "P", "P", "P", "Cd", "Cd", "Cd", "Cd", "Cd", "Cd", "Se", "Se", "Se", "Se", "Se", "Se", "Cd", "Cd", "Cd", "Cd", "Cd", "Cd", "Se", "Se", "Se", "Se", "Se", "Se", "Cd", "Cd", "Cd", "Cd", "Cd", "Cd", "Se", "Se", "Se", "Se", "Se", "Se", "Cd", "Cd", "Cd", "Cd", "Cd", "Cd", "Se", "Se", "Se", "Se", "Se", "Se", "Cd", "Cd", "Cd", "Cd", "Cd", "Cd", "Se", "Se", "Se", "Se", "Se", "Se", "Cd", "Cd", "Cd", "Cd", "Cd", "Cd", "Se", "Se", "Se", "Se", "Se", "Se", "Cd", "Cd", "Cd", "Cd", "Cd", "Cd", "Se", "Se", "Se", "Se", "Se", "Se", "Cd", "Cd", "Cd", "Se", "Cd", "Se", "Se", "Se", "Se", "Cd", "Cd", "P", "P", "P", "P", "P", "P", "P", "P", "P", "P", "P", "P", "W", "W", "W", "W", "W", "W", "W", "W", "P", "P", "P", "P", "P", "P", "P", "P", "P", "P", "P", "P", "P", "P", "P", "P", "W", "W", "W", "W", "W", "W", "W", "W", "P", "P", "P", "P", "P", "P", "P", "P", "P", "P", "P", "P"], "cartesian_positions_angstrom": [[-2.969, -0.593, -17.76], [-9.492, -0.6, -17.745], [-12.758, -0.62, -17.679], [-6.225, -0.636, -17.655], [-5.805, 4.987, -17.455], [-7.999, -2.548, -17.436], [-4.615, -2.526, -17.427], [-11.166, -2.513, -17.445], [-2.735, 1.9, -16.94], [-9.232, 1.884, -16.894], [-8.169, -5.7, -16.86], [-5.966, 1.805, -16.886], [-7.47, 3.55, -16.036], [-6.413, -3.93, -16.013], [-9.663, -3.957, -16.054], [-4.233, 3.64, -16.001], [-4.354, 0.87, -15.323], [-1.283, 0.801, -15.312], [-10.901, 0.867, -15.288], [-7.754, 0.766, -15.273], [-6.096, 6.119, -15.253], [-10.705, -1.351, -15.261], [-8.396, -1.446, -15.2], [-4.063, -1.372, -15.225], [-4.338, 4.986, -13.37], [-2.027, 1.273, -12.761], [-8.619, -2.454, -12.768], [-4.349, -2.319, -12.782], [-6.709, 1.321, -12.822], [-10.905, 1.248, -12.707], [-2.182, 3.812, -12.1], [-6.455, -3.736, -11.97], [-6.508, 3.839, -12.078], [-13.002, -0.157, -11.912], [-4.389, 0.216, -11.903], [-8.755, 0.013, -11.746], [-2.195, 3.755, -9.417], [-6.501, -3.734, -9.294], [-6.509, 3.774, -9.408], [-4.35, 7.478, -9.266], [-4.352, 0.03, -9.259], [-8.712, -0.001, -9.113], [-10.907, 1.286, -8.396], [-4.317, -2.498, -8.432], [-8.717, -2.552, -8.418], [-6.522, 1.299, -8.4], [-4.342, 4.97, -8.42], [-2.155, 1.273, -8.426], [-10.865, 1.255, -5.757], [-4.346, -2.509, -5.757], [-8.692, -2.509, -5.757], [-6.519, 1.255, -5.757], [-4.346, 5.018, -5.757], [-2.173, 1.255, -5.757], [-8.692, 0.0, -4.877], [-6.519, 3.764, -4.877], [-6.519, -3.764, -4.877], [-4.346, 0.0, -4.877], [-10.865, -3.764, -4.877], [0.0, 0.0, -4.877], [-8.692, 0.0, -2.212], [-6.519, 3.764, -2.212], [-6.519, -3.764, -2.212], [-4.346, 0.0, -2.212], [-10.865, -3.764, -2.212], [0.0, 0.0, -2.212], [-10.865, 1.255, -1.332], [-4.346, -2.509, -1.332], [-8.692, -2.509, -1.332], [-6.519, 1.255, -1.332], [-4.346, 5.018, -1.332], [-2.173, 1.255, -1.332], [-10.865, 1.255, 1.332], [-4.346, -2.509, 1.332], [-8.692, -2.509, 1.332], [-6.519, 1.255, 1.332], [-4.346, 5.018, 1.332], [-2.173, 1.255, 1.332], [-8.692, 0.0, 2.212], [-6.519, 3.764, 2.212], [-6.519, -3.764, 2.212], [-4.346, 0.0, 2.212], [-10.865, -3.764, 2.212], [0.0, 0.0, 2.212], [-8.692, 0.0, 4.877], [-6.519, 3.764, 4.877], [-6.519, -3.764, 4.877], [-4.346, 0.0, 4.877], [-10.865, -3.764, 4.877], [0.0, 0.0, 4.877], [-10.865, 1.255, 5.757], [-4.346, -2.509, 5.757], [-8.692, -2.509, 5.757], [-6.519, 1.255, 5.757], [-4.346, 5.018, 5.757], [-2.173, 1.255, 5.757], [-10.832, 0.963, 8.36], [-4.303, -2.564, 8.427], [-8.667, -2.442, 8.434], [-6.582, 1.176, 8.412], [-4.326, 5.243, 8.4], [-2.143, 1.278, 8.414], [-6.504, -3.933, 9.103], [-0.072, 0.102, 9.43], [-8.631, -0.023, 9.458], [-4.334, -0.033, 9.302], [-6.41, 3.77, 9.284], [-2.22, 3.854, 9.353], [-6.76, -5.061, 11.457], [-10.704, -3.068, 11.872], [-6.469, 3.949, 11.867], [-10.949, -0.137, 12.019], [-4.273, -0.183, 11.931], [-4.653, -2.819, 12.387], [-8.056, -2.816, 12.401], [-6.304, 1.326, 12.789], [-2.188, 1.175, 12.844], [-8.675, -0.077, 13.327], [-12.924, -0.307, 13.714], [-5.826, 4.436, 14.417], [-11.204, -3.173, 14.452], [-7.998, -3.285, 14.617], [-4.711, -3.226, 14.621], [-2.649, 2.19, 14.837], [-9.22, 2.125, 14.81], [-8.123, -5.447, 14.856], [-6.001, 2.28, 14.857], [-7.849, -0.511, 15.742], [-4.607, -0.549, 15.987], [-1.371, -0.509, 16.0], [-11.043, -0.528, 16.046], [-4.116, 5.188, 16.136], [-3.026, -2.357, 16.21], [-6.33, -2.387, 16.243], [-9.607, -2.416, 16.246], [-4.351, 1.843, 16.633], [-7.591, 1.938, 16.708], [-6.482, -5.635, 16.71], [-9.775, -5.62, 16.734], [-5.874, 3.633, 17.426], [-2.626, 3.661, 17.435], [-8.038, -3.878, 17.464], [-4.782, -3.867, 17.462], [-9.241, 0.812, 18.296], [-8.172, -6.7, 18.309], [-2.748, 0.824, 18.312], [-6.024, 0.821, 18.281], [-9.452, -1.329, 18.501], [-4.016, 6.216, 18.476], [-2.942, -1.315, 18.497], [-6.21, -1.31, 18.489], [-4.8, -3.829, 19.613], [-8.058, -3.838, 19.623], [-2.644, 3.697, 19.595], [-5.888, 3.699, 19.586], [-1.1, 1.795, 19.928], [-4.36, 1.788, 19.909], [-7.615, 1.788, 19.922], [-10.862, 1.781, 19.92], [-4.554, -1.433, 20.392], [-7.81, -1.44, 20.403], [-11.065, -1.435, 20.388], [-5.633, 6.095, 20.387], [-9.334, 0.304, 21.19], [-8.246, -7.21, 21.138], [-2.82, 0.314, 21.176], [-6.072, 0.322, 21.128], [-9.481, -2.514, 22.003], [-4.05, 4.999, 21.951], [-2.958, -2.521, 21.974], [-6.228, -2.537, 21.961], [-9.718, -4.667, 22.219], [-4.266, 2.856, 22.179], [-7.547, 2.859, 22.192], [-6.427, -4.682, 22.199]]}}], "notes_on_the_results": {"notes": ["the chemical potentials given are in the middle of the range that the two crystals allow; the search could add or remove atoms at those, as if from a reservoir, and the interface energy includes what that gained; had the two crystals been their only source, with pure elements left over, the same cells would give about 1.6 J/m², or less if those elements reacted in turn", "at electron barriers under 0.16 eV the Fermi level is inside r²SCAN's own conduction band, whose electrons may hold the barrier up", "the calculated gap is 0.2 to 0.4 eV narrower than the measured one"]}, "run_times": ["structure search with the learned potential PET-MAD, 4 runs (125 to 224 atoms): 465 to 1,220 s each on 16 vCPUs (AMD EPYC, Intel Xeon).", "r²SCAN relaxation in our DFT code, 2 runs (204 to 224 atoms): 508 to 845 s each on 60 vCPUs (AMD EPYC).", "r²SCAN single point in our DFT code (224 atoms): 1,343 s on 60 vCPUs (AMD EPYC).", "r²SCAN single point in our DFT code, 2 runs (175 to 204 atoms): 150 to 305 s each on 60 vCPUs (AMD EPYC).", "r²SCAN relaxation in our DFT code, 2 runs (125 to 175 atoms): 255 to 405 s each on 16 vCPUs (AMD EPYC, Intel Xeon).", "r²SCAN single point in our DFT code (125 atoms): 195 s on 16 vCPUs (AMD EPYC)."]}